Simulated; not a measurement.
{"formula": "FeCo4Ga3", "space_group": "P4/mmm", "property": "relaxed structure and formation energy", "method": {"name": "r²SCAN", "program": "dft", "known_error": "On magnetic metals in our tests, it missed measured formation enthalpies by 0.08 eV per atom and volumes by 2% on average. Its competing phases and elements may have used one too. Put on one zero, their energies agreed within 0.13 meV per atom in nine of ten, but about one magnetic run in fifty ended in another state."}, "notes": ["A learned potential took the relaxation's first steps, and DFT finished it. No distortion of lower symmetry was looked for, except any that an order of spins or orbitals brings, so the crystal may be unstable against one.", "The hull is built from a list of measured and predicted phases of these elements, in the same method. Most of those were relaxed by a learned potential and then loosely by DFT, which in a few left the potential's cell as it was.", "In our tests the cohesive energies of 22 transition metals missed by 0.4 eV per atom on average, and a compound carries its elements' errors in proportion.", "The states at the Fermi level are averaged over about 0.1 eV.", "A label such as Co1 counts that element's sites, in the structure's order.", "The formation energy is relative to ferromagnetic bcc Fe, ferromagnetic fcc Co (lower in r²SCAN than its usual form) and α-Ga.", "r²SCAN puts the magnetic metals Cr, Fe and Co too low in energy beside many of their compounds, so one that has been made can seem unstable, most of all where that element is among its competing phases. In our tests, the formation energies of CoSb, Co₂P, Zr₂Co, HfCo₂, FeGe, FeSi and Cr₃Si lay about 0.1 to 0.2 eV per atom above measured ones, but those of Pt's alloys with Cr or Fe (CrPt₃, FePt, FePt₃ and Fe₃Pt) lay about as far below.", "r²SCAN can give a metal moments that are too large, or that the real one lacks, and can choose the wrong order."], "caution": "Some of these results are doubtful; see the notes after them.", "structure": {"cell": {"a": 2.886, "c": 11.176}, "sites": [["Fe", "1a", 0, 0, 0], ["Co", "2h", 0.5, 0.5, 0.1212], ["Co", "2h", 0.5, 0.5, 0.3747], ["Ga", "1b", 0, 0, 0.5], ["Ga", "2g", 0, 0, 0.2489]], "relaxed_in": "r²SCAN", "before_relaxation": {"source": "a calculated one from the Alexandria database", "space_group": "P4/mmm", "cell": {"a": 2.877, "c": 11.473}, "sites": [["Fe", "1a", 0, 0, 0], ["Co", "2h", 0.5, 0.5, 0.1197], ["Co", "2h", 0.5, 0.5, 0.3742], ["Ga", "1b", 0, 0, 0.5], ["Ga", "2g", 0, 0, 0.2466]]}}, "values": {"formation_energy_eV_per_atom": -0.203, "energy_above_hull_meV_per_atom": 18, "cohesive_energy_eV_per_atom": 4.21, "band_gap_eV": 0.0, "states_at_fermi_level_per_eV_per_atom": 0.25, "unenhanced_sommerfeld_coefficient_mJ_per_K2_per_mol_of_atoms": 0.58, "density_g_per_cm3": 8.93, "volume_Å3_per_atom": 11.64, "magnetic_order": "antiferromagnetic", "kind_of_order_is_decided_in_this_method": true, "net_moment_μB_per_formula_unit": 0.0, "dimensions_of_bonding": 3, "is_polar": false, "nearest_neighbours_Å": {"Fe–Co": 2.45, "Co–Ga": 2.48}, "neighbours": {"Fe": "8 Co at 2.45 Å, 2 Ga at 2.78 Å and 4 Fe at 2.89 Å", "Co1": "4 Fe at 2.45 Å, 4 Ga at 2.49 Å and 6 Co (1 at 2.71, 1 at 2.83 and 4 at 2.89 Å)", "Co2": "8 Ga at 2.48 Å and 6 Co (1 at 2.80, 1 at 2.83 and 4 at 2.89 Å)", "Ga1": "8 Co at 2.48 Å and 6 Ga (2 at 2.81 and 4 at 2.89 Å)", "Ga2": "8 Co (4 at 2.48 and 4 at 2.49 Å), 1 Fe at 2.78 Å and 5 Ga (1 at 2.81 and 4 at 2.89 Å)"}, "lowest_mixture_of_other_formulas": [{"formula": "CoGa", "space_group": "Pm-3m", "share_of_atoms": 0.5, "formation_energy_eV_per_atom": -0.189, "structure_is_from": "the Materials Project"}, {"formula": "Co2FeGa", "space_group": "Fm-3m", "share_of_atoms": 0.5, "formation_energy_eV_per_atom": -0.252, "structure_is_from": "the Materials Project"}], "energy_above_that_mixture_meV_per_atom": 18}, "notes_on_the_results": {"notes": ["Another structure of this formula, one built by analogy with a form of MgCo₄Ga₃, in space group R-3m, lies 5 meV per atom above the crystal, which counts as a tie, and has nearly the same volume.", "The relaxed crystal is itself among the listed phases, one from Alexandria.", "Its electrons could fill whole bands, but these overlap the next by at least 1.68 eV."]}, "run_times": {"relaxation_and_ground_state": ["The learned potential PET-OMat, first guess at the structure, which DFT may not use (8 atoms): 8 s on 4 vCPUs (Intel Xeon).", "r²SCAN single point, 10 runs: from 6 s (8 atoms, 324 k-points, light settings) to 49 s (16 atoms, 200 k-points, spin-polarised, light settings) on 4 vCPUs, summing to 3.5 min.", "r²SCAN single point, 7 runs (16 atoms, spin-polarised): from 12 s to 25 s (both of those: 216 k-points, light settings) on 16 vCPUs (AMD EPYC), summing to 2.2 min.", "r²SCAN relaxation, with its SCF unconverged (8 atoms, 392 k-points, spin-polarised, 1 step): 7.0 min on 4 vCPUs (Intel Xeon 6975P-C).", "r²SCAN relaxation (8 atoms, 392 k-points, spin-polarised, 5 steps): 59 s on one H100 GPU.", "r²SCAN single point, 4 runs (spin-polarised, light settings): from 2.8 min (16 atoms, 216 k-points) to 7.4 min (16 atoms, 162 k-points) on 4 vCPUs (AMD EPYC), summing to 16 min.", "r²SCAN relaxation, 4 runs (spin-polarised): from 19 s (8 atoms, 392 k-points, 5 steps) to 23 s (8 atoms, 1,152 k-points, 4 steps) on 16 vCPUs (AMD EPYC), summing to 81 s.", "r²SCAN single point with band energies (16 atoms, 576 k-points, bands at 126 k-points, spin-polarised): 24 s on 16 vCPUs (AMD EPYC).", "Together these used 2.8 vCPU-hours and 59 s of an H100."]}}